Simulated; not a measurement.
{"formula": "CeMg2H7", "space_group": "P4_12_12", "property": "Bader charges", "method": {"name": "r²SCAN, with Bader's analysis of the density", "program": "our DFT code", "known_error": "In our tests on over 100 crystals, our DFT code's and VASP's mean charges of an element differed by 0.01 e in the median, and by about 0.3 e at most, in perchlorates, where our DFT code's match a calculation with all the electrons."}, "notes": ["Sites are numbered by element in the order of the structure's list, and are given only where an element's atoms differ by 0.05 e or more.", "A Bader charge is not an oxidation state: in a salt it's usually smaller, and in an alloy it also counts how the atoms share the space.", "Our own script averages the atoms' charges, and gives any maximum of the density on a bond between two like atoms of a non-metal or metalloid to those atoms.", "The remaining notes are on the crystal's structure and ground state.", "r²SCAN leaves the 4f electron of trivalent Ce at the Fermi level, which can make an insulator a metal. A partly filled 4f shell has several states in r²SCAN, and a calculation can end in one that is up to 0.1 eV per atom above the lowest.", "Beside the open 4f shell of trivalent Ce, Eu or Yb, the gap in r²SCAN usually opens at the 4f levels, and was 4 to 8 times too narrow in our tests on five oxides.", "r²SCAN can choose the wrong magnetic order, or give one to a crystal that really has none."], "caution": "The crystal's structure or ground state is in some doubt; see the notes after the results.", "values": {"mean_charges_e": {"Ce": 1.81, "Mg": 1.69, "H": -0.74}, "charges_of_unlike_sites_e": {"H1": -0.89, "H2": -0.7, "H3": -0.73, "H4": -0.72}, "mean_basin_volumes_Å3": {"Ce": 18.8, "Mg": 5.5, "H": 9.0}}, "structure": {"cell": {"a": 6.28, "c": 9.435}, "sites": [["Ce", "4a", 0.2277, 0.2277, 0], ["Mg", "8b", 0.025, 0.7372, 0.9004], ["H", "4a", 0.7413, 0.7413, 0], ["H", "8b", 0.0352, 0.9657, 0.3793], ["H", "8b", 0.0626, 0.4285, 0.8231], ["H", "8b", 0.1614, 0.6961, 0.5046]], "relaxed_in": "r²SCAN", "starting_structure": "a calculated one from the Materials Project"}, "ground_state": {"method": "r²SCAN", "program": "our DFT code", "energy_above_hull_meV_per_atom": 4, "magnetic_order": "ferromagnetic", "kind_of_order_is_decided_in_this_method": false}, "notes_on_the_results": {"notes": ["The remaining notes are on the crystal's structure and ground state.", "The magnetic order is undecided, since the lowest states are too close to rank with confidence.", "The gap depends on the order: in r²SCAN and on the same k-points, another state, with opposed spins and no net moment, has a gap that is 0.08 eV wider."]}, "run_times": {"this_property": ["Our DFT code, r²SCAN single point with Bader charges (40 atoms, 108 k-points, spin-polarised): 83 s on 16 vCPUs (AMD EPYC)."]}}